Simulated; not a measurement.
{"formula": "Cs4KReO6", "space_group": "C2/m", "property": "effective masses", "method": {"name": "r²SCAN without spin–orbit coupling or phonons, as the bare bands' conductivity masses, averaged over each edge's carriers at 300 K", "program": "The DFT code and BoltzTraP2 26.3.1", "known_error": "We have no test on bands as narrow as its holes', whose masses depend strongly on the functional, and whose real carriers often hop as small polarons, while in our tests the electrons' masses of 12 semiconductors were 8% off HSE06's."}, "notes": ["A carrier's mass is the harmonic mean over directions.", "The distance to the next band is the least at one k-point, among the states within 0.1 eV of the edge.", "Spin–orbit coupling on its heavy atoms can change the masses markedly.", "Coordinates of k are in the reciprocal axes of the conventional cell.", "The remaining notes are on the crystal's structure and ground state.", "The gap in r²SCAN is typically 20 to 30% too narrow, by our tests."], "structure": {"cell": {"a": 6.894, "b": 12.022, "c": 6.651, "beta": 114.14}, "sites": [["Cs", "4g", 0, 0.3332, 0], ["Cs", "4h", 0, 0.1665, 0.5], ["K", "2a", 0, 0, 0], ["Re", "2d", 0, 0.5, 0.5], ["O", "4i", 0.3393, 0, 0.6732], ["O", "8j", 0.1819, 0.3891, 0.6866]], "relaxed_in": "r²SCAN", "starting_structure": "a calculated one from the Open Quantum Materials Database"}, "values": {"electron_mass_mₑ": 1.0, "electron_masses_by_direction_mₑ": {"at 9° from [101]": 0.75, "along b": 1.1, "at 7° from [10−1]": 1.7}, "electron_density_of_states_mass_mₑ": 1.1, "effective_density_of_conduction_states_at_300_K_per_cm3": 3e+19, "conduction_bottom_at": "zone-boundary point k = (0, 1, 0)", "distance_to_the_next_conduction_band_eV": 0.33, "hole_mass_mₑ": 6.4, "hole_masses_by_direction_mₑ": {"at 4° from the normal to the bc plane": 5.5, "along b": 5.7, "at 4° from c": 8.9}, "hole_density_of_states_mass_mₑ": 7.8, "effective_density_of_valence_states_at_300_K_per_cm3": 5.4e+20, "valence_top_at": "near k = (0.15, 0, 0.26)", "distance_to_the_next_valence_band_eV": 0.01}, "ground_state": {"method": "r²SCAN", "program": "dft", "energy_above_hull_meV_per_atom": 14, "magnetic_order": "none"}, "run_times": {"this_property": ["r²SCAN single point with band energies, 5 runs (12 atoms, 36 k-points): from 7 s (bands at 103 k-points) to 16 s (bands at 320 k-points) on 16 vCPUs (Intel Xeon), summing to 62 s.", "r²SCAN single point with band energies (12 atoms, 36 k-points, bands at 1 k-point): 10 s on 4 vCPUs (Intel Xeon).", "BoltzTraP2, band interpolation and Boltzmann transport (12 atoms, 7 bands, 426 irreducible k-points): 10 s on 4 vCPUs (AMD EPYC).", "Together these used 18 vCPU-minutes."]}}